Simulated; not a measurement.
{"molecule": "VMe", "what": "The cross section and rate for the ionisation of methylvanadium by electrons, with its polarisability, in the gas", "formula": "CH3V", "ligands": {"Me": "methyl"}, "about": "Each species is calculated as one molecule in vacuum, in its lowest form found. Molecules are chosen to fill series, and some have never been made.", "series": ["The ions of MMe, in the gas", "The ions of VX, in the gas", "The ions of VMeₙ, in the gas"], "method": {"structure": "The lowest form found of the neutral, a quintet, from starts that the learned potential OrbMol-v2 proposed. It was relaxed in ωB97X-D3(BJ), in PySCF.", "cross_section": "The binary-encounter-Bethe (BEB) model of Kim and Rudd (Phys. Rev. A 50, 3954), a formula with no fitted constant, on the binding and kinetic energies of Hartree–Fock orbitals from PySCF 2.15.1. Those are in def2-TZVP. The level with the largest share (82%) of the orbital that ωB97X-D3(BJ)'s ion lacks is moved to ωB97M-V's vertical ionisation energy, as is any that lies above that, and the others keep Hartree–Fock's energies, which are often too deep. The rates depend strongly on those levels, so they're rougher than the peak. It's the total over all the ions that a collision gives, but leaves out excitation followed by autoionisation. Orbitals of like energies are listed together. Atoms beyond Ne have that basis uncontracted, and SBKJC core potentials, after Huo and Kim (Chem. Phys. Lett. 319, 576). Ionisation from those cores is left out.", "on_G₀W₀'s_levels": "The same sum, on ωB97X-D3(BJ)'s orbitals in that basis, with their binding energies from PySCF's G₀W₀ (density-fitted, by analytic continuation), and with no level moved. Each estimates a band of the photoelectron spectrum, without spin–orbit coupling, though beyond about 20 eV a real band often breaks up into satellites. Levels that DFT puts deeper than 40 eV only keep DFT's energies, and are marked so. A level's make-up is Löwdin's, in the free atoms' orbitals. Each spin has levels of its own, which only roughly stand for the ion's multiplets.", "dipole_and_polarisability": "ωB97M-V without its VV10 term, in PySCF, with all electrons in x2c-TZVPPall and diffuse functions. The polarisability is the electronic part alone, from the dipole in small static fields."}, "checks_against_measurements": ["On 1 measured peak cross section of a transition metal's compound, BEB on Hartree–Fock's levels is off by 0.30 Å² (2.0%), but that is too few to judge. BEB on G₀W₀'s levels is off by 9.7%.", "The rates, and the cross sections away from the peak, aren't checked.", "On 23 measured first photoelectron bands of transition metals' compounds (mostly closed shells), G₀W₀ is off by a mean of 0.25 eV (2.6%) and at most 0.7 eV, which passes the limit of 5% that was set beforehand. Their deeper levels aren't checked.", "On 16 measured polarisabilities (of hydrides, halides, three metallocenes and OsO4), ωB97M-V is off by a mean of 0.31 Å³ (3.6%), which passes the limit of 6% that was set beforehand, as do its trends. It had no case like this one, so this counts as unchecked."], "vertical_ionisation_energy_eV": {"ωB97M-V": 6.72, "PBE0-D3(BJ)": 6.89, "r²SCAN-D4": 7.03, "B2GP-PLYP-D3(BJ)": 6.71, "CCSD(T)": 6.79}, "Hartree–Fock_orbitals_[binding_eV,kinetic_eV,electrons]": [[6.6, 15.2, 1, "moved to the ionisation energy"], [9.4, 30.4, 1], [10.2, 30.4, 1], [12.1, 102.8, 2], [12.9, 123.7, 1], [13.5, 24.5, 2], [14.0, 45.6, 2], [23.6, 32.5, 2], [50.3, 73.6, 3], [57.9, 74.3, 3], [83.5, 40.5, 1], [89.8, 40.8, 1], [303.3, 435.9, 2]], "BEB_cross_section_Å²": {"8 eV": 0.342, "10 eV": 0.884, "12 eV": 1.56, "15 eV": 2.66, "20 eV": 4.36, "30 eV": 6.28, "50 eV": 7.5, "70 eV": 7.6, "100 eV": 7.24, "200 eV": 5.69, "500 eV": 3.37, "1000 eV": 2.06}, "its_peak": {"eV": 64, "Å²": 7.62}, "BEB_rate_coefficient_for_Maxwellian_electrons_m³_per_s": {"kT = 2 eV": {"value": 1e-15, "with_the_methods'_highest_and_lowest_ionisation_energies": [8.4e-16, 1e-15]}, "kT = 3 eV": {"value": 4.7e-15, "with_the_methods'_highest_and_lowest_ionisation_energies": [4.1e-15, 4.7e-15]}, "kT = 5 eV": {"value": 1.9e-14, "with_the_methods'_highest_and_lowest_ionisation_energies": [1.8e-14, 2e-14]}, "kT = 10 eV": {"value": 7.2e-14, "with_the_methods'_highest_and_lowest_ionisation_energies": [6.9e-14, 7.2e-14]}}, "on_G₀W₀'s_levels": {"G₀W₀_levels_[binding_eV,kinetic_eV,electrons,make-up]": [[6.8, 33.9, 1, "71% V 4s, 26% V 3d"], [7.9, 116.5, 2, "94% V 3d"], [8.6, 119.4, 1, "99% V 3d"], [8.8, 33.0, 1, "74% C 2p"], [9.2, 40.1, 1, "66% C 2p"], [12.9, 26.2, 4, "57% C 2p, 38% H 1s"], [20.7, 33.6, 2, "51% C 2s, 42% H 1s"], [44.6, 73.0, 3, "100% V 3p", "DFT's"], [48.3, 73.7, 3, "100% V 3p", "DFT's"], [72.3, 40.2, 1, "99% V 3s", "DFT's"], [75.7, 40.5, 1, "99% V 3s", "DFT's"], [277.8, 435.5, 2, "99% C 1s", "DFT's"]], "BEB_cross_section_Å²": {"8 eV": 0.204, "10 eV": 0.905, "12 eV": 1.73, "15 eV": 3.08, "20 eV": 4.99, "30 eV": 7.26, "50 eV": 8.75, "70 eV": 8.96, "100 eV": 8.59, "200 eV": 6.82, "500 eV": 4.06, "1000 eV": 2.48}, "its_peak": {"eV": 66, "Å²": 8.96}, "BEB_rate_coefficient_for_Maxwellian_electrons_m³_per_s": {"kT = 2 eV": 9.9e-16, "kT = 3 eV": 5e-15, "kT = 5 eV": 2.2e-14, "kT = 10 eV": 8.3e-14}, "agreement": "Its first level, at 6.79 eV, is 1% above ωB97M-V's vertical ionisation energy. Its peak is 18% above that on Hartree–Fock's levels, and its rate at kT = 3 eV is 7% above theirs."}, "in_ωB97M-V": {"dipole_moment_D": 2.15, "mean_polarisability_Å³": 13.2}, "atoms_in_ωB97X-D3(BJ)_Å": "V 0.000 0.000 0.000; C 2.022 -0.416 0.354; H 2.184 -0.826 1.361; H 2.425 -1.147 -0.360; H 2.641 0.489 0.273", "run_times": ["ωB97X-D3(BJ) relaxations of a neutral species, with its vibrations, and its single points in four functionals and with spin–orbit coupling, and its ions at that structure, its Hartree–Fock orbitals and its dipole in small fields, in PySCF (5 atoms): 382 s on 4 vCPUs (AMD EPYC).", "ωB97X-D3(BJ) single points of a neutral and its cation, with the neutral's Hartree–Fock orbitals and G0W0 levels, in PySCF (5 atoms): 30 s on 4 vCPUs (AMD EPYC)."]}